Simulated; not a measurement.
{"material": "amorphous SiO₂/largely crystalline HfO₂ with an oxide layer of 75% Dy and 25% Cs", "family": "dipole layers between amorphous silica and largely crystalline hafnia", "design": {"dopant": "Dy", "codopant": "Cs", "share": 25}, "added_cations_1e14_per_cm2": {"Cs": 1.81, "Dy": 5.44}, "method": "Learned potentials made this structure. NEP89 quenched the two films, and PET-MAD relaxed them, and then, with every mass set to 25 u, melted the middle of the stack at 5000 K, held it at 3200 K for 4.5 ps, cooled it to 1400 K in 9 ps and then to 100 K, and relaxed it. r²SCAN in our DFT code at 500 eV (PAW, Γ point, dipole correction) then relaxed it for up to 12 steps, towards 0.12 eV/Å. Atoms tagged 0 stayed where the potentials put them, and those tagged 2 moved as one body. The undoped stacks' and crystalline oxides' values were calculated beforehand in our DFT code, with the same PAW files. A threshold shift is the vacuum step of a blank, which is the same stack with a layer of HfO₂, less this stack's. The learned potential is poor for open 4f shells, so it melted Y in place of Dy, and only the DFT relaxation tells the two apart. There Dy is trivalent, with its 4f electrons held in the core, so their levels are left out of the gap.", "check_against_measurements": "This method missed its check: for six elements, differences between mean shifts were 0.32 V off, where 0.25 was allowed and predicting no change gives 0.44. That supports a large change's direction, and not its size. The other quantities are unchecked. No measured shift was compared for Cs. Measured with Dy alone, in other stacks: about −0.25 V from a 1 nm cap, of which an unknown share reached the interface (Van Elshocht et al., Journal of Vacuum Science and Technology B 27, 209, 2009).", "limits": "There is no silicon channel, gate metal or fixed charge, and the layer was put at the interface by hand. The potentials have no explicit long-range electrostatics. PET-MAD's energies favour large dipoles more than r²SCAN's do, so it probably exaggerates differences between layers. The slab's free faces can set its gap. The melt's height is fixed by an assumed volume for each oxide, which the added thickness mostly repeats.", "note": "This is one small glass. Its step scatters from glass to glass by 0.6 to 1.2 V, depending on the layer, so only the mean of many is a prediction. A state's shares are as our DFT code divides it among the atoms, and another division would give other shares.", "caution": "Some of these results are doubtful; see the notes after them.", "zero_of_the_shifts": "The blank only adds HfO₂ to HfO₂, which should shift nothing, yet its vacuum step lies 0.26 ± 0.05 V from that of the stack with no layer, for an unknown cause. So the zero of these shifts is unsure by about that much, and those from the blank were mostly more negative than the measured ones.", "threshold_shift_of_all_cells_V": {"mean": -0.76, "standard_error": 0.079, "cells": 125, "mean_from_the_stack_with_no_layer": -0.489}, "r2SCAN": {"vacuum_step_hafnia_less_silica_eV": -1.396, "slab_gap_eV": 3.151, "highest_filled_state_shares": {"O": 0.9, "Si": 0.06, "Hf": 0.0, "Cs": 0.04, "Dy": 0.0}, "lowest_empty_state_shares": {"O": 0.4, "Si": 0.0, "Hf": 0.6, "Cs": 0.0, "Dy": 0.0}, "threshold_shift_V": 0.43, "largest_force_left_eV_per_angstrom": 0.076, "dopants": {"Cs": {"effective_coordination_number": 7.31, "oxygen_bond_angstrom": 3.217, "share_of_its_oxygens_on_Si": 0.94, "share_of_its_oxygens_on_Hf": 0.0}, "Dy": {"effective_coordination_number": 5.16, "oxygen_bond_angstrom": 2.262, "share_of_its_oxygens_on_Si": 0.5, "share_of_its_oxygens_on_Hf": 0.58}}, "Si_O_Si_bridges": 42, "oxygens_on_one_Si": 12, "O_O_bonds": 0}, "HSE06_on_that_structure": {"vacuum_step_hafnia_less_silica_eV": -1.518, "slab_gap_eV": 4.181}, "structure_from_the_learned_potentials": {"cell_angstrom": [10.5, 10.5, 29.0], "elements": "O Si Si Si O O O Si O O O O O O O Si O O Si Si O O Si O O Si O O Si O Si O Si O Si O O O Si O O O O O Si Si O O O Si O O O O Si O O Si O O O O O Si O Si O Si Si Si O O O O Hf O O O Hf Hf O Hf O Hf Hf O O Hf O O O O Hf O O O O Hf Hf O O O Hf O O Hf O O O O Hf O Hf Hf O O Hf Hf Hf O O O O O O O O O Hf O O Hf Hf Hf Hf O O O O Hf O O O O Cs O Dy Dy O O O O O Dy O O Dy O Dy O Dy Cs", "tags": "000101011001010100111011011100010111100000010000100101010111101011000101121212111112222212121112122222221121222112121211212212111121221211222111111111111111111111", "positions_angstrom": [[7.743, 0.365, 5.338], [9.655, 6.299, 7.956], [7.18, 1.645, 6.213], [8.513, 7.02, 12.859], [1.966, 5.513, 5.54], [2.882, 3.987, 9.526], [10.245, 7.582, 7.171], [1.83, 9.095, 10.016], [1.112, 2.649, 10.759], [6.762, 8.245, 5.143], [7.498, 1.3, 7.791], [1.539, 0.062, 10.655], [8.402, 5.485, 7.306], [4.737, 1.621, 15.361], [0.429, 5.288, 7.878], [1.451, 7.383, 15.087], [3.124, 0.401, 6.564], [3.268, 7.054, 7.302], [1.105, 10.476, 14.946], [1.823, 4.098, 10.744], [7.83, 7.855, 11.622], [9.973, 4.476, 5.586], [4.357, 7.43, 10.822], [3.014, 8.318, 10.772], [5.882, 6.712, 7.13], [10.446, 6.696, 10.644], [7.935, 5.622, 13.422], [7.157, 9.966, 9.912], [1.796, 0.036, 7.434], [5.55, 1.588, 6.013], [4.544, 6.226, 7.888], [2.665, 0.314, 14.532], [3.195, 3.532, 7.98], [9.29, 6.501, 9.511], [3.383, 5.504, 13.113], [0.221, 6.384, 15.416], [2.257, 6.465, 13.913], [1.057, 1.199, 8.328], [6.973, 10.341, 8.34], [4.412, 6.795, 5.004], [4.245, 4.676, 7.506], [9.366, 8.758, 5.152], [4.045, 2.17, 8.089], [4.222, 6.369, 12.056], [7.913, 9.271, 5.732], [8.308, 4.665, 5.908], [7.144, 5.593, 5.105], [2.264, 9.379, 8.479], [0.967, 0.443, 16.519], [2.872, 6.86, 5.724], [5.365, 10.351, 7.982], [4.652, 6.576, 9.473], [7.734, 9.245, 7.381], [6.956, 10.118, 12.672], [6.051, 6.814, 5.519], [9.554, 1.11, 10.17], [7.751, 3.126, 5.882], [6.928, 9.184, 11.36], [10.442, 0.879, 14.314], [5.434, 8.555, 11.167], [0.584, 8.104, 10.194], [1.903, 3.441, 6.968], [9.984, 6.694, 12.185], [0.908, 4.65, 6.445], [0.94, 5.42, 10.548], [3.972, 0.232, 15.544], [0.64, 10.018, 6.463], [0.274, 8.526, 5.972], [4.538, 0.976, 7.131], [0.572, 1.258, 9.939], [1.712, 7.989, 5.334], [8.563, 7.925, 14.209], [2.453, 7.493, 16.389], [2.201, 5.77, 22.175], [9.872, 2.312, 19.856], [10.174, 2.274, 21.968], [8.516, 9.232, 18.323], [2.202, 9.27, 22.178], [4.617, 2.206, 19.807], [4.693, 5.656, 19.905], [6.084, 0.568, 20.281], [9.855, 5.723, 19.842], [9.727, 3.794, 15.424], [3.667, 9.269, 23.575], [6.332, 0.526, 22.473], [7.447, 2.277, 22.176], [4.919, 5.775, 21.991], [6.332, 7.524, 22.474], [3.228, 2.297, 18.236], [4.962, 0.523, 23.948], [0.647, 5.664, 18.288], [7.778, 4.026, 23.992], [9.938, 9.294, 19.829], [6.04, 4.064, 20.246], [0.785, 3.995, 20.304], [7.444, 9.275, 22.178], [5.923, 2.32, 18.264], [3.667, 2.268, 23.575], [8.924, 2.274, 23.556], [10.216, 7.524, 23.923], [7.776, 0.527, 23.991], [10.173, 5.773, 21.968], [3.666, 5.769, 23.573], [4.919, 9.274, 21.992], [0.893, 7.419, 20.31], [1.966, 0.603, 18.36], [2.519, 7.518, 23.992], [0.634, 2.314, 18.246], [2.519, 4.019, 23.991], [4.963, 7.52, 23.949], [1.087, 0.519, 22.456], [8.454, 5.814, 18.11], [1.816, 7.338, 18.453], [1.087, 4.019, 22.454], [3.506, 0.403, 19.849], [2.519, 0.518, 23.996], [7.224, 4.055, 18.44], [8.924, 5.773, 23.556], [2.061, 4.0, 18.584], [3.526, 3.92, 20.12], [10.218, 4.021, 23.924], [8.826, 7.486, 20.059], [10.215, 0.524, 23.924], [4.963, 4.022, 23.95], [5.985, 7.543, 20.317], [4.92, 2.276, 21.992], [8.784, 0.557, 19.946], [5.964, 9.339, 18.272], [4.822, 9.392, 19.946], [3.166, 5.758, 18.57], [2.202, 2.268, 22.178], [7.35, 7.528, 18.552], [1.087, 7.52, 22.454], [8.923, 9.273, 23.556], [7.377, 0.532, 18.395], [7.446, 5.774, 22.177], [8.493, 2.35, 18.184], [8.724, 4.048, 19.999], [7.777, 7.524, 23.99], [6.332, 4.025, 22.474], [10.172, 9.274, 21.968], [5.869, 5.877, 18.344], [0.811, 0.576, 20.234], [4.127, 4.69, 14.263], [4.116, 1.052, 11.947], [0.989, 8.862, 14.662], [4.678, 3.568, 16.109], [4.656, 8.12, 16.844], [6.873, 7.618, 16.46], [6.81, 4.25, 16.435], [3.622, 8.134, 18.971], [2.418, 4.061, 16.514], [4.978, 9.481, 15.137], [9.66, 1.812, 16.272], [7.825, 0.495, 16.371], [2.486, 4.346, 12.274], [8.327, 5.762, 15.583], [0.936, 9.197, 18.437], [7.238, 9.479, 14.867], [3.492, 10.248, 17.035], [1.141, 4.458, 14.902], [8.489, 2.453, 12.287]]}, "structure_after_r2SCAN": {"cell_angstrom": [10.5, 10.5, 29.0], "elements": "O Si Si Si O O O Si O O O O O O O Si O O Si Si O O Si O O Si O O Si O Si O Si O Si O O O Si O O O O O Si Si O O O Si O O O O Si O O Si O O O O O Si O Si O Si Si Si O O O O Hf O O O Hf Hf O Hf O Hf Hf O O Hf O O O O Hf O O O O Hf Hf O O O Hf O O Hf O O O O Hf O Hf Hf O O Hf Hf Hf O O O O O O O O O Hf O O Hf Hf Hf Hf O O O O Hf O O O O Cs O Dy Dy O O O O O Dy O O Dy O Dy O Dy Cs", "tags": "000101011001010100111011011100010111100000010000100101010111101011000101121212111112222212121112122222221121222112121211212212111121221211222111111111111111111111", "positions_angstrom": [[7.743, 0.365, 5.338], [9.655, 6.299, 7.956], [7.18, 1.645, 6.213], [8.372, 6.907, 12.585], [1.966, 5.513, 5.54], [2.888, 3.94, 9.524], [10.245, 7.582, 7.171], [1.79, 9.125, 10.012], [0.958, 2.706, 10.664], [6.762, 8.245, 5.143], [7.498, 1.3, 7.791], [1.507, 0.096, 10.644], [8.402, 5.485, 7.306], [4.448, 1.458, 14.835], [0.429, 5.288, 7.878], [1.119, 7.31, 14.604], [3.124, 0.401, 6.564], [3.268, 7.054, 7.302], [0.833, 10.375, 14.368], [1.781, 4.086, 10.681], [7.788, 7.82, 11.366], [9.973, 4.476, 5.586], [4.298, 7.434, 10.778], [2.947, 8.305, 10.764], [5.882, 6.712, 7.13], [10.47, 6.716, 10.6], [7.739, 5.48, 12.949], [7.135, 10.015, 9.89], [1.796, 0.036, 7.434], [5.55, 1.588, 6.013], [4.544, 6.226, 7.888], [2.41, 0.134, 13.978], [3.195, 3.532, 7.98], [9.301, 6.46, 9.505], [3.305, 5.487, 12.986], [-0.056, 6.266, 14.958], [2.039, 6.413, 13.526], [1.057, 1.199, 8.328], [6.973, 10.341, 8.34], [4.412, 6.795, 5.004], [4.245, 4.676, 7.506], [9.366, 8.758, 5.152], [4.045, 2.17, 8.089], [4.194, 6.336, 11.963], [7.913, 9.271, 5.732], [8.308, 4.665, 5.908], [7.144, 5.593, 5.105], [2.264, 9.379, 8.479], [0.685, 0.293, 15.954], [2.872, 6.86, 5.724], [5.365, 10.351, 7.982], [4.635, 6.57, 9.455], [7.734, 9.245, 7.381], [6.905, 10.064, 12.554], [6.051, 6.814, 5.519], [9.495, 1.036, 10.06], [7.751, 3.126, 5.882], [6.881, 9.148, 11.249], [10.222, 0.854, 13.765], [5.375, 8.566, 11.072], [0.518, 8.161, 10.168], [1.903, 3.441, 6.968], [9.927, 6.646, 12.104], [0.908, 4.65, 6.445], [1.043, 5.502, 10.513], [3.694, 0.055, 15.009], [0.64, 10.018, 6.463], [0.274, 8.526, 5.972], [4.538, 0.976, 7.131], [0.508, 1.25, 9.905], [1.712, 7.989, 5.334], [8.308, 7.721, 13.975], [2.105, 7.472, 15.903], [1.88, 5.621, 21.599], [9.586, 2.16, 19.298], [9.854, 2.126, 21.393], [8.205, 9.068, 17.766], [1.881, 9.122, 21.602], [4.3, 2.07, 19.248], [4.361, 5.512, 19.328], [5.777, 0.427, 19.72], [9.55, 5.574, 19.281], [9.408, 3.691, 14.91], [3.347, 9.12, 23.0], [6.011, 0.377, 21.898], [7.126, 2.128, 21.6], [4.599, 5.626, 21.416], [6.011, 7.375, 21.898], [2.958, 2.175, 17.628], [4.642, 0.374, 23.372], [0.346, 5.523, 17.731], [7.457, 3.877, 23.416], [9.638, 9.135, 19.262], [5.706, 3.899, 19.704], [0.48, 3.84, 19.726], [7.124, 9.127, 21.603], [5.615, 2.175, 17.712], [3.347, 2.12, 23.0], [8.604, 2.125, 22.98], [9.896, 7.376, 23.347], [7.456, 0.378, 23.415], [9.852, 5.625, 21.393], [3.346, 5.62, 22.998], [4.598, 9.126, 21.417], [0.576, 7.273, 19.746], [1.668, 0.455, 17.772], [2.199, 7.37, 23.416], [0.336, 2.159, 17.67], [2.199, 3.87, 23.416], [4.642, 7.372, 23.373], [0.767, 0.371, 21.881], [8.16, 5.659, 17.593], [1.513, 7.191, 17.901], [0.767, 3.87, 21.878], [3.203, 0.268, 19.263], [2.198, 0.37, 23.421], [6.941, 3.895, 17.939], [8.604, 5.624, 22.98], [1.733, 3.86, 17.978], [3.199, 3.782, 19.524], [9.897, 3.872, 23.349], [8.519, 7.338, 19.519], [9.894, 0.375, 23.348], [4.642, 3.874, 23.374], [5.681, 7.401, 19.748], [4.6, 2.127, 21.417], [8.489, 0.392, 19.406], [5.65, 9.199, 17.703], [4.51, 9.258, 19.372], [2.879, 5.598, 17.922], [1.882, 2.119, 21.602], [7.033, 7.37, 18.032], [0.766, 7.372, 21.878], [8.603, 9.125, 22.98], [7.09, 0.394, 17.88], [7.126, 5.626, 21.601], [8.204, 2.203, 17.683], [8.424, 3.902, 19.485], [7.457, 7.375, 23.415], [6.011, 3.876, 21.899], [9.852, 9.125, 21.393], [5.576, 5.68, 17.816], [0.511, 0.442, 19.667], [4.095, 4.83, 14.183], [4.177, 1.118, 11.596], [0.646, 8.761, 14.098], [4.389, 3.326, 15.786], [4.33, 7.912, 16.313], [6.52, 7.409, 15.992], [6.558, 4.031, 15.956], [3.322, 7.946, 18.46], [2.017, 3.852, 15.916], [4.692, 9.29, 14.643], [9.401, 1.712, 15.743], [7.59, 0.406, 15.895], [2.457, 4.238, 12.207], [8.019, 5.561, 15.143], [0.641, 9.058, 17.891], [6.976, 9.279, 14.607], [3.205, 10.104, 16.508], [0.798, 4.368, 14.311], [8.161, 2.421, 11.962]]}, "notes_on_the_results": {"known_limit": "Where our DFT code holds a lanthanide's 4f shell in the core, it uses pslibrary's PAW files with an added f projector. That projector was set by agreement with VASP, so a repeat in VASP isn't wholly independent. "}, "run_times": ["melt and quench of 2 cells with the learned potential PET-MAD, 64 runs (162 atoms): 1,912 to 5,877 s each on 4 vCPUs (AMD EPYC, Intel Xeon).", "r²SCAN relaxation in our DFT code, 126 runs (162 atoms): 134 to 1,678 s each on 16 vCPUs (AMD EPYC, Intel Xeon).", "HSE06 single point in our DFT code, 4 runs (162 atoms): 499 to 772 s each on 16 vCPUs (AMD EPYC)."]}